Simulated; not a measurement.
{"formula": "BaLa2O4", "space_group": "Pnma", "property": "barrier to an ion's migration", "of": {"ion": "O", "charge": -2, "mechanism": "interstitial", "path": "the easiest"}, "method": {"name": "HSE06 in a supercell, on paths from nudged elastic bands in the learned potential PET-MAD", "program": "The DFT code, with UPET 0.3.1 and ASE 3.30 for the paths", "known_error": "In our tests on 21 barriers of charged defects in insulators, nearly all of them vacancies, HSE06 missed the measured one by 0.16 eV on average and was too low in 17, where r²SCAN missed by 0.13 eV."}, "notes": ["The barrier is the least energy, above the lowest form of one isolated interstitial, at which the hops that were found join into an endless path. The energy to make the interstitial, its binding to other defects, and zero-point motion are left out.", "The potential's own figures and the hops' lengths come from structures that the learned potential PET-MAD relaxed and DFT didn't. The potential was trained on r²SCAN, and has no notion of charge.", "HSE06 samples the supercell's whole zone with one special k-point.", "An element's sites are numbered in the order in which the structure lists them.", "The search follows a limited number of forms and hops, and can miss a lower path.", "Fixed settings of the search for hops, unless a run says otherwise: BFGS relaxes the defect's forms to 0.015 eV/Å or for 150 steps, whichever comes first. Each hop is first relaxed halfway along, in up to 5 of the roomiest ways past the atoms in between. Only hops that may bear on a barrier, and a few more, get a band, by one of those ways. Another way gets one only if its middle lies below that band's top, so a lower way can be missed. A band starts with 5 to 9 images between its ends, and has springs of 1 eV/Å² and the improved tangent. FIRE moves it to 0.3 eV/Å or for 25 steps, and then, with its top image climbing and looser limits for the others, to 0.04 eV/Å or for 80 steps. A band that passes a resting place is split there. A top image that hasn't settled is then moved on its own, by BFGS. A hop is given up if its ends relax to other places, if over 0.12 eV/Å is left on its top image, or if an atom jumps over 2.2 Å between images. In a larger cell BFGS relaxes each form and saddle to 0.01 eV/Å or for 110 steps, with a saddle kept from moving along its unstable mode, or along its band if none is found. It counts as lost there if its fastest atom's distance to one of its 4 nearest neighbours changes by over 0.3 Å. Any band still running 120 minutes into the search is stopped, and so is any relaxation at 180 minutes.", "Fixed settings of the denser bands in PET-MAD: up to 12 hops that still have no saddle, and may decide the easiest path or the barrier that was asked for, get such bands from two starts, and keep the lower. Those have 7 to 35 images between their ends, whatever number the run has set, and springs of 5 eV/Å². FIRE moves them whole for up to 250 steps, and only then do their top images climb, by BFGS. They are given up 220 minutes into the search, and in this potential the search's other two limits on time are 180 minutes longer than usual.", "Fixed settings of DFT's correction of a hop: it takes up to 10 quasi-Newton steps, which start from the potential's force constants and move no atom over 0.2 Å. They end once the next is predicted to change the energy by under 0.02 eV, or 0.06 after the last that is allowed, and that change is added. A saddle whose first forces reach 0.15 eV/Å (rms) is also tested by a step off it, if any step is left. HSE06 takes its own such steps after the semilocal functional's, from that one's geometry and force constants wherever it has settled the cell.", "The remaining notes are on the crystal's structure and ground state.", "The gap in r²SCAN is typically 20 to 30% too narrow, by our tests."], "caution": "Some of these results are doubtful; see the notes after them.", "structure": {"cell": {"a": 10.715, "b": 3.703, "c": 12.652}, "sites": [["Ba", "4c", 0.2508, 0.25, 0.1456], ["La", "4c", 0.0733, 0.25, 0.8851], ["La", "4c", 0.0844, 0.25, 0.3886], ["O", "4c", 0.0684, 0.25, 0.5778], ["O", "4c", 0.2852, 0.25, 0.8219], ["O", "4c", 0.3726, 0.25, 0.5164], ["O", "4c", 0.4915, 0.25, 0.2837]], "relaxed_in": "r²SCAN", "starting_structure": "a calculated one from the Materials Project"}, "values": {"barrier_eV": 0.91, "path_crosses_the_crystal": "along b", "hops_calculated_in_DFT": [{"between": "form B and form C", "atoms_move_by_Å": [2.46, 1.18], "saddle_above_the_lowest_form_eV": 0.91}, {"between": "form A and form C", "length_Å": 2.65, "saddle_above_the_lowest_form_eV": 0.91}, {"between": "form B and form B", "atoms_move_by_Å": [2.93, 2.93, 1.18, 1.18], "saddle_above_the_lowest_form_eV": 0.96}, {"between": "form A and form B", "atoms_move_by_Å": [2.93, 2.72, 1.18], "saddle_above_the_lowest_form_eV": 0.96}, {"between": "form A and form A", "atoms_move_by_Å": [2.72, 2.72], "saddle_above_the_lowest_form_eV": 0.96}, {"between": "form C and form C", "atoms_move_by_Å": [2.03, 2.03], "saddle_above_the_lowest_form_eV": 1.0}, {"between": "form B and form C", "atoms_move_by_Å": [2.53, 2.26, 1.58], "saddle_above_the_lowest_form_eV": 1.06}, {"between": "form B and form B", "atoms_move_by_Å": [2.93, 2.67, 1.58, 1.18], "saddle_above_the_lowest_form_eV": 1.07}, {"between": "form A and form B", "atoms_move_in_step": false, "atoms_move_by_Å": [3.03, 2.72, 1.18], "saddle_above_the_lowest_form_eV": 1.07}, {"between": "form A and form B", "atoms_move_by_Å": [2.93, 2.71, 1.58], "saddle_above_the_lowest_form_eV": 1.07}, {"between": "form A and form A", "atoms_move_by_Å": [2.91, 2.72], "saddle_above_the_lowest_form_eV": 1.07}, {"between": "form B and form B", "atoms_move_by_Å": [3.03, 2.93, 1.18, 1.18], "saddle_above_the_lowest_form_eV": 1.07}, {"between": "form A and form B", "atoms_move_by_Å": [2.93, 2.91, 1.18], "saddle_above_the_lowest_form_eV": 1.08}], "energy_above_the_lowest_form_eV": {"form A": 0.0, "form B": 0.06, "form C": 0.8}, "neighbours_of_the_ion_that_moves_farthest": {"at_the_limiting_saddle": "3 La at 2.20 to 2.37 Å and 2 Ba at 3.03 to 3.33 Å", "nearest_other_atom_there": "O at 2.61 Å", "nearest_La_there_had_they_not_moved": "2.08 to 2.63 Å"}, "by_the_learned_potential_alone": {"barrier_without_size_correction_eV": 0.98, "energies_along_the_limiting_hop_without_size_correction_eV": [0.0, 0.28, 0.77, 0.92, 0.99, 0.9, 0.79], "limiting_hop_bows_by_Å": 0.7}}, "ground_state": {"method": "r²SCAN", "program": "dft", "energy_above_hull_meV_per_atom": 0, "magnetic_order": "none"}, "notes_on_the_results": {"notes": ["The supercell has 84 atoms and repeats every 10.7 Å, with the crystal's lattice held. The interstitial is made by adding O²⁻, against a uniform background charge, so no polaron goes with it. The lattice is r²SCAN's, and HSE06's own could give another barrier. The potential has no notion of charge, so its own energies may be those of another charge.", "As the potential relaxes it in this supercell, without DFT, the interstitial can rest in several forms. Form A is at (0.20, 0.75, 0.46), with 3 La at 2.32 to 2.41 Å, 1 Ba at 2.37 Å and 5 O at 2.50 to 2.91 Å. Form B, which is 0.07 eV higher, is a pair of O atoms 2.62 Å apart, in place of one on a site of O2. Form C, which is 0.78 eV higher, is at (0.29, 0.25, 0.34), with 3 La at 2.24 to 2.32 Å, 1 Ba at 2.53 Å and 4 O at 2.53 to 2.73 Å.", "The barrier isn't corrected for the strain between the defect and its periodic copies, which is often worth 0.1 eV. The potential's correction, from a cell of 168 atoms (15.4 Å), wasn't applied, since not every form and saddle could be followed into that cell. With the larger cell's energies, the potential's own barrier would go from 0.98 to 0.85 eV. No elastic band was run there, and its forms and saddles were only relaxed again, so one of them may have turned into another.", "For comparison, r²SCAN by the DFT code puts the limiting saddle 1.00 eV above the same form of the interstitial, in the same supercell, where HSE06 has 0.91.", "On the interstitial as r²SCAN had relaxed it, HSE06 found forces of 0.07 eV/Å (rms), and took 1 step, which moved atoms by up to 0.04 Å. On the saddle as r²SCAN had relaxed it, HSE06 found forces of 0.07 eV/Å (rms), and took 1 step, which moved atoms by up to 0.08 Å.", "Of 80 candidate hops, the potential has a finished band for 49. The search dropped 5 of the 80 beforehand, for lying over about 5 eV halfway or for sliding to another resting place. With no correction for the cell's size, it has the limiting hop's top at 0.99 eV. The lowest hops that this calculation left to the potential are one from form A to form B, of 1.18 Å in the ac plane, with its top at 0.07 eV; one from form B to form C, in which 3 atoms move together, by 2.93, 2.45 and 1.58 Å, at 1.20 eV; one from form A to form B, in which 3 atoms move together, by 3.71, 2.72 and 1.58 Å, at 1.32 eV. Those with no finished band include one from form B to form B, in which 3 atoms move, by 3.70, 1.18 and 1.18 Å, whose roughly relaxed middle lies at 2.09 eV.", "HSE06's barrier was sought only for the easiest path. In the semilocal functional, the easiest path takes 1.00 eV, and joining hops into one network in all three directions takes 1.19 eV, by a calculation that rests partly on structures which only the potential relaxed.", "In the supercell the potential has 1.04 eV for the saddle that limits its own easiest path, and on the same structures, with no atom moved, a second potential, PET-OMat, has 1.10 eV."]}, "run_times": {"this_property": ["HSE06 single point, 33 runs: from 19 s (28 atoms, 6 k-points) to 3.2 min (85 atoms, 1 k-point, charged cell) on 16 vCPUs, summing to 53 min.", "r²SCAN single point, 33 runs: from 14 s (28 atoms, 6 k-points) to 52 s (85 atoms, 1 k-point, charged cell) on 4 vCPUs (AMD EPYC), summing to 23 min.", "The learned potential PET-MAD, relaxations and nudged elastic bands for an interstitial's hops, then single points of the smaller cell in PET-OMat (85 atoms, at least 49 paths, minima and saddles relaxed again with 169 atoms): 3.6 h on 16 vCPUs (Intel Xeon).", "The learned potential PET-MAD, finite-difference Hessian to precondition DFT's steps, 16 runs (85 atoms): 61 s to 1.8 min each on 4 vCPUs, summing to 21 min.", "Together these used 74 vCPU-hours."]}}